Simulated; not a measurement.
{"formula": "KInSe2", "space_group": "C2/c", "property": "orbital make-up of the electronic states", "method": {"name": "r²SCAN+rVV10, with Löwdin's projections of the states", "program": "our DFT code", "known_error": "In our tests on 61 crystals, our DFT code and VASP agreed within 0.05 eV on a centre and 1 point on a share nine times in ten, but another choice of orbitals often changes a share by 10 to 60% of itself, and typically moves a centre by 0.1 eV, or by 0.3 for an early metal's d and 0.7 for a metal's p."}, "notes": ["Our DFT code projects the states on free atoms' orbitals, made orthogonal by Löwdin's method, and our own script averages over energy, so counts and shares are approximate.", "A shell's centre is the mean energy of the middle 80% of its filled states, over all its element's atoms, and its marks are the means around their 10% and 90% points. Its count includes its share of the bonds, so a formally empty shell has one too.", "Energies are from the valence-band top, and states are counted down to −17 eV. A shell may have gaps between its marks, so its centre is a mean and needn't be a level. Weight in a distant band can pull a mark far out, and the centre too.", "The shares of the highest filled and the lowest empty state are means over any states that are degenerate with them. Those within 0.3 eV can differ, since a flatter band nearby can outweigh that state.", "These states are calculated without spin–orbit coupling, which would split In 5p and Se 4p.", "The remaining notes are on the crystal's structure and ground state.", "A real form can lie above another if it is made at high pressure or temperature. DFT can also misrank two forms, as r²SCAN puts rutile above anatase, and hcp Co above bcc.", "The gap in r²SCAN+rVV10 is typically 20 to 30% too narrow, by our tests."], "caution": "Some of these results are doubtful; see the notes after them.", "structure": {"cell": {"a": 11.438, "b": 11.441, "c": 15.463, "beta": 98.7}, "sites": [["K", "8f", 0.0174, 0.1684, 0.3853], ["K", "8f", 0.232, 0.416, 0.1218], ["In", "8f", 0.1019, 0.1977, 0.6515], ["In", "8f", 0.146, 0.4461, 0.8425], ["Se", "4e", 0, 0.4131, 0.25], ["Se", "4e", 0, 0.9402, 0.25], ["Se", "8f", 0.0587, 0.3107, 0.9495], ["Se", "8f", 0.1989, 0.0599, 0.5505], ["Se", "8f", 0.238, 0.1737, 0.2596]], "relaxed_in": "r²SCAN+rVV10", "starting_structure": "a measured one from the Crystallography Open Database"}, "values": {"filled_shells": {"K 3p": {"electrons_per_atom": 6.0, "centre_eV": -13.16, "lower_mark_eV": -13.3, "upper_mark_eV": -13.0}, "In 5s": {"electrons_per_atom": 1.0, "centre_eV": -5.56, "lower_mark_eV": -12.0, "upper_mark_eV": -3.8}, "In 5p": {"electrons_per_atom": 1.6, "centre_eV": null, "lower_mark_eV": null, "upper_mark_eV": -1.3}, "Se 4p": {"electrons_per_atom": 4.8, "centre_eV": -1.42, "lower_mark_eV": -3.9, "upper_mark_eV": -0.3}}, "shares_within_0.3_eV_of_the_valence_band_top_percent": {"Se 4p": 97, "In 5p": 1, "the rest": 2}, "shares_within_0.3_eV_of_the_conduction_band_bottom_percent": {"In 5s": 28, "Se 4p": 27, "In 5p": 1, "the rest": 45}, "shares_of_the_highest_filled_state_percent": {"Se 4p": 98, "the rest": 2}, "shares_of_the_lowest_empty_state_percent": {"In 5s": 27, "Se 4p": 21, "In 5p": 1, "the rest": 51}}, "ground_state": {"method": "r²SCAN+rVV10", "program": "our DFT code", "energy_above_hull_meV_per_atom": 13, "magnetic_order": "none"}, "notes_on_the_results": {"notes": ["Part of In 5p lies far down, among the s bands, which pull its lower mark down to −11.9 eV, and can pull its centre too, which comes out at −4.56 eV, so neither is given as a value.", "The highest energy at which K 3p holds most of the states is −13.00 eV, and the next band begins 0.35 eV above that.", "The rest of the states lies in shells that aren't named, such as most elements' outer s, or in no orbital, as between the atoms. At the conduction-band bottom it is so large that the named shells are a poor description. Most metals' empty p shells aren't projected on, so their neighbours' counts and shares take in part of that weight.", "The remaining notes are on the crystal's structure and ground state.", "The crystal lies 13 meV per atom above another structure of this formula, one built by analogy with a form of KTlSe₂, in space group I4/mcm."]}, "run_times": {"this_property": ["Our DFT code, r²SCAN+rVV10 single point with density of states (32 atoms, 3×3×3 k-mesh, 196-point k-mesh for the density of states): 2.5 min on 16 vCPUs (AMD EPYC)."]}}